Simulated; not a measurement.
{"formula": "CsLiZnCl4", "space_group": "P2_1/m", "property": "refractive index and optical absorption", "method": {"name": "r²SCAN+rVV10 by independent particles, moved to HSE06's gap, without excitons, local fields, phonons or spin–orbit coupling", "program": "dft", "known_error": "In our tests on 54 crystals with direct gaps over 1.2 eV, it missed the refractive index measured below the gap by 3% on average, while Abbe numbers were about a quarter too high, and absorption near the edge was often only half the measured."}, "notes": ["The onsets rest on HSE06's gap, which is too narrow in such halides, and leave out excitons, which lower a real edge and so take back part of that error. In our tests on five, that gap lay from 1.5 eV under the measured edge of absorption to 0.3 above it.", "The remaining notes are on the crystal's structure and ground state.", "The gap of a halide in r²SCAN+rVV10 is typically 25 to 35% too narrow, by our tests."], "structure": {"cell": {"a": 5.893, "b": 7.028, "c": 9.221, "beta": 105.73}, "sites": [["Cs", "2e", 0.2418, 0.25, 0.3947], ["Li", "2e", 0.6241, 0.25, 1.0053], ["Zn", "2e", 0.1247, 0.25, 0.8033], ["Cl", "2e", 0.0254, 0.25, 0.0194], ["Cl", "2e", 0.8254, 0.25, 0.5944], ["Cl", "4f", 0.3807, 0.0041, 0.8014]], "relaxed_in": "r²SCAN+rVV10", "starting_structure": "a calculated one from the Alexandria database"}, "values": {"refractive_index_at_long_wavelengths": 1.68, "electronic_permittivity": 2.82, "refractive_index_at_589_nm": 1.7, "refractive_index_at_589_nm_by_polarisation": {"along b": 1.69, "at 24° from a": 1.7, "at 39° from c": 1.71}, "birefringence_at_long_wavelengths": 0.02, "birefringence_at_589_nm": 0.021, "abbe_number": 48, "onset_of_direct_absorption_at_1_per_μm_eV": 6.11, "onset_above_band_gap_eV": 0.26, "onset_of_direct_absorption_at_10_per_μm_eV": 6.91, "direct_absorption_at_589_nm_per_μm": 0, "efficiency_of_an_ideal_solar_cell_0.5_μm_thick_by_direct_absorption_percent": 0.0}, "ground_state": {"method": "r²SCAN+rVV10", "program": "dft", "energy_above_hull_meV_per_atom": 29, "magnetic_order": "none"}, "notes_on_the_results": {"notes": ["Every transition is moved up by 0.84 eV, which makes the least direct gap 5.85 eV, as in HSE06. That is also its band gap.", "The transition across r²SCAN+rVV10's least direct gap, at Γ, is allowed: its Kane energy 2|p|²/m is 1.03 eV, as a mean over polarisations.", "Some polarisation reaches 1 per μm at 5.88 eV, and at 6.47 eV all of them do, a spread of 0.59 eV. The first polarisation lies along b and the last at 35° from a, 90° apart.", "Up to 13 eV, the mean ε₂, smoothed by 0.1 eV, has peaks of 2.3 at 7.7 eV, 4.3 at 9.3 eV and 3.8 at 12.2 eV."]}, "run_times": {"this_property": ["HSE06 single point with band energies (14 atoms, 16 k-points, bands at 2 k-points): 11 s on 16 vCPUs (Intel Xeon).", "r²SCAN+rVV10 single point with independent-particle optics (14 atoms, 54 k-points, 119 bands, k·p interpolation between the k-points): 90 s on 4 vCPUs (Intel Xeon).", "r²SCAN+rVV10 single point with independent-particle optics (14 atoms, 54 k-points, 1 k-point for the optics, 38 empty bands): 56 s on 4 vCPUs (Intel Xeon).", "Together these used 13 vCPU-minutes."]}}